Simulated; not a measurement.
{"formula": "Tb2AlGe3", "space_group": "Pnma", "property": "orbital make-up of the electronic states", "method": {"name": "r²SCAN, with Löwdin's projections of the states", "program": "our DFT code", "known_error": "In our tests on 61 crystals, our DFT code and VASP agreed within 0.05 eV on a centre and 1 point on a share nine times in ten, but another choice of orbitals often changes a share by 10 to 60% of itself, and typically moves a centre by 0.1 eV, or by 0.3 for an early metal's d and 0.7 for a metal's p."}, "notes": ["Our DFT code projects the states on free atoms' orbitals, made orthogonal by Löwdin's method, and our own script averages over energy, so counts and shares are approximate.", "A shell's centre is the mean energy of the middle 80% of its filled states, over all its element's atoms, and its marks are the means around their 10% and 90% points. Its count includes its share of the bonds, so a formally empty shell has one too.", "Energies are from the Fermi level, and states are counted down to −17 eV. A shell may have gaps between its marks, so its centre is a mean and needn't be a level. Weight in a distant band can pull a mark far out, and the centre too.", "Densities of states are of both spins, and are converged to about 5%, except beside narrow peaks and in dips. Those at the Fermi level are averaged over about 0.1 eV, so beside a steep edge they take in its tail.", "The rest of the states lies in shells that aren't named, such as most elements' outer s, or in no orbital, as between the atoms. Most metals' empty p shells aren't projected on, so their neighbours' counts and shares take in part of that weight.", "The d shell of Tb is wide enough to take in part of the neighbours' states, so its weight in the filled states and at the Fermi level can be too high.", "The remaining notes are on the crystal's structure and ground state.", "Tb is calculated as trivalent, with its 4f electrons held in the core, so their moment and levels are left out. Its PAW file is pslibrary's, regenerated with an added f projector that was set by agreement with VASP."], "structure": {"cell": {"a": 6.791, "b": 4.216, "c": 17.714}, "sites": [["Tb", "4c", 0.1763, 0.25, 0.2032], ["Tb", "4c", 0.168, 0.25, 0.4138], ["Al", "4c", 0.4488, 0.25, 0.5624], ["Ge", "4c", 0.025, 0.25, 0.6774], ["Ge", "4c", 0.1371, 0.25, 0.8133], ["Ge", "4c", 0.2475, 0.25, 0.0336]], "relaxed_in": "r²SCAN", "starting_structure": "a calculated one from the Materials Project"}, "values": {"filled_shells": {"Tb 5d": {"electrons_per_atom": 2.2, "centre_eV": -2.81, "lower_mark_eV": -8.3, "upper_mark_eV": -0.5}, "Al 3p": {"electrons_per_atom": 1.9, "centre_eV": -4.76, "lower_mark_eV": -9.9, "upper_mark_eV": -1.4}, "Ge 4s": {"electrons_per_atom": 1.3, "centre_eV": -8.93, "lower_mark_eV": -11.2, "upper_mark_eV": -4.1}, "Ge 4p": {"electrons_per_atom": 2.9, "centre_eV": -3.15, "lower_mark_eV": -6.7, "upper_mark_eV": -1.2}}, "states_at_the_fermi_level_per_eV_per_atom": 0.36, "mean_states_per_eV_per_atom_in_ranges_from_the_fermi_level": {"−1.5 to 0 eV": 0.31, "−0.3 to 0 eV": 0.4, "0 to 0.3 eV": 0.34, "0 to 1.5 eV": 0.4}, "shares_at_the_fermi_level_percent": {"Tb 5d": 51, "Ge 4p": 32, "Al 3p": 6, "Ge 4s": 4, "the rest": 7}, "states_at_the_fermi_level_per_eV_per_atom_of_its_element": {"Tb 5d": 0.55, "Al 3p": 0.14, "Ge 4s": 0.026, "Ge 4p": 0.23}}, "ground_state": {"method": "r²SCAN", "program": "our DFT code", "energy_above_hull_meV_per_atom": 3, "magnetic_order_without_4f_moments": "none"}, "notes_on_the_results": {"notes": ["Within 1.5 eV of the Fermi level the density of states, per eV and atom and averaged over about 0.1 eV, is highest (0.54) at the upper end of that range. Within 1.5 eV of the Fermi level it is lowest (0.12) at −0.55 eV."]}, "run_times": {"this_property": ["Our DFT code, r²SCAN single point with density of states (24 atoms, 162 k-points, 640-point k-mesh for the density of states): 2.5 min on 16 vCPUs (AMD EPYC)."]}}